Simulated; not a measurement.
{"formula": "ZrFe2", "space_group": "Fd-3m", "property": "relaxed structure and ground state", "method": {"name": "HSEsol", "program": "dft", "in_general": "The crystal is relaxed with density functional theory in a plane-wave PAW code, using HSEsol, a hybrid of PBEsol with a quarter of exact exchange at short range, with spin. DFT starts from a learned potential's guess (PET-MAD or PET-OMat) where that lies near the starting structure, and from the starting structure too where the guess goes far. A few collinear magnetic orders are tried wherever a moment survives, and the relaxation keeps the starting symmetry unless such an order lowers it. All this is at 0 K, for perfectly ordered crystals, without zero-point energy, spin–orbit coupling, a Hubbard U or long-range dispersion forces. Here r²SCAN relaxes each crystal first and searches its magnetic orders. HSEsol then relaxes it again on a coarser k-mesh, and its energy is corrected to the usual mesh by the change that r²SCAN shows between the two. In HSE06, where we tested it, that leaves an error of about 2 meV per atom in an insulator, and up to 20 in a metal. Where both functionals give a crystal no moments and a gap of over 0.15 eV, and r²SCAN shows that the coarser mesh displaces its structure, that is corrected in the same way.", "caveats": ["In a magnetic alloy or element, HSEsol has several states of the d orbitals, and one of lower symmetry may lie below this one. In our tests in HSE06 one did in four of eight such metals, by 0.04 to 0.21 eV per atom. Opposed spins can themselves lower the symmetry and reach such a state, so the difference between the two orders may be off by as much.", "HSEsol keeps HSE06's screening length, which HSE06's authors chose partly by its agreement with 13 solids' measured band gaps."]}, "notes": ["In a magnetic alloy or element, HSEsol has several states of the d orbitals, and one of lower symmetry may lie below this one. In our tests in HSE06 one did in four of eight such metals, by 0.04 to 0.21 eV per atom. Opposed spins can themselves lower the symmetry and reach such a state, so the difference between the two orders may be off by as much.", "HSEsol began from r²SCAN's result, and ran on a coarser k-mesh. Its energy is corrected to the usual mesh by the change that r²SCAN shows between the two, which in a metal leaves it uncertain by 5 to 20 meV per atom."], "structure": {"origin_choice": 2, "cell": {"a": 7.141}, "sites": [["Zr", "8a", 0.125, 0.125, 0.125], ["Fe", "16d", 0.5, 0.5, 0.5]], "relaxed_in": "HSEsol", "starting_structure": "a measured one from the Crystallography Open Database", "before_relaxation": {"space_group": "Fd-3m", "origin_choice": 2, "cell": {"a": 7.087}, "sites": [["Zr", "8a", 0.125, 0.125, 0.125], ["Fe", "16d", 0.5, 0.5, 0.5]]}}, "values": {"volume_Å3_per_atom": 15.17, "density_g_per_cm3": 7.4, "formation_energy_eV_per_atom": -0.133, "band_gap_eV": 0.0, "magnetic_order": "ferrimagnetic", "net_spin_moment_μB_per_formula_unit": 3.94, "largest_atomic_spin_moment_μB": 2.94}, "measured": ["Measured at an unlisted temperature: a = 7.087 Å (Brückner et al., Physica Status Solidi 23, 475, 1967; COD 1523305). The relaxed volume is 2.3% larger."], "notes_on_the_results": {"notes": ["Relaxed ZrFe₂: space group Fd-3m, 6 atoms in the primitive cell, 15.17 Å³ per atom, 7.40 g/cm³", "Neighbours: Zr has 12 Fe at 2.96 Å and 4 Zr at 3.09 Å. Fe has 6 Fe at 2.52 Å and 6 Zr at 2.96 Å [icosahedron].", "Formation energy: −0.133 eV per atom, from ω-Zr (space group P6/mmm; HSEsol puts this form 12 meV per atom lower than hcp Zr) and ferromagnetic bcc Fe (space group Im-3m).", "Magnetism: ferrimagnetic, with a net moment of 3.94 μB per formula unit (μ₀M = 1.008 T). The moments within atomic spheres, whose radii are about 0.4 of each atom's shortest bond and so grow with it, are Zr −0.92, Fe 2.94 μB. r²SCAN searched the magnetic orders from seven collinear starts, and its best with opposed spins was then relaxed in HSEsol too. In HSEsol that lies 177 meV per Fe above parallel spins, give or take 30 on these k-meshes. In r²SCAN itself, the best order with opposed spins lies 151 meV per Fe above parallel spins.", "r²SCAN had relaxed the crystal to 14.92 Å³ per atom.", "Band gap (HSEsol): none, so it is a metal."]}, "run_times": {"this_calculation": ["r²SCAN single point, 2 runs (6 atoms, spin-polarised): 13 s (5×5×5 k-mesh) and 16 s (7×7×7 k-mesh, light settings) on 4 vCPUs (AMD EPYC).", "r²SCAN relaxation (6 atoms, 432 k-points, spin-polarised, 5 steps): 20 s on 4 vCPUs (AMD EPYC).", "r²SCAN relaxation, 3 runs (12 atoms, spin-polarised): from 12 s (256 k-points, 5 steps) to 37 s (216 k-points, 7 steps) on 16 vCPUs, summing to 62 s.", "r²SCAN single point, 12 runs: from 8 s (6 atoms, 7×7×7 k-mesh, light settings) to 52 s (12 atoms, 216 k-points, spin-polarised, light settings) on 4 vCPUs (AMD EPYC), summing to 4.2 min.", "r²SCAN single point, 2 runs (12 atoms, 500 k-points, spin-polarised): 14 to 17 s each on 16 vCPUs.", "HSEsol single point, 4 runs (spin-polarised): from 26 s (6 atoms, 128 k-points) to 3.0 min (12 atoms, 64 k-points) on 16 vCPUs, summing to 6.7 min.", "HSEsol relaxation, 2 runs (spin-polarised): 1.9 min (6 atoms, 128 k-points, 4 steps) and 11 min (12 atoms, 64 k-points, 6 steps) on 16 vCPUs.", "Together these used 5.9 vCPU-hours."]}}